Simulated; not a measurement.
{"formula": "Ce2PbH2", "space_group": "I4/mmm", "property": "magnetic ground state among collinear orders", "method": {"name": "r²SCAN", "program": "dft", "known_error": "On compounds of Ce, Yb and the actinides in our tests, it told rightly whether a magnet has a net moment or is an antiferromagnet in 29 of 41, and gave moments to 30 of 43 that have no magnetic order. Its competing phases and elements may have used any of our builds. Put on one zero, their energies agreed within 0.13 meV per atom in nine of ten, but about one magnetic run in fifty ended in another state."}, "notes": ["The moments are spins alone, and a site's is that within a sphere whose radius is about 0.4 of its atom's shortest bond.", "The values with spin–orbit coupling rest on a further run, with no atom moved and the spins started along c. All the others leave it out. A small change in Ce's spin doesn't show that the coupling matters little.", "r²SCAN leaves the 4f electron of trivalent Ce at the Fermi level, which can make an insulator a metal. A partly filled 4f shell has several states in r²SCAN, and a calculation can end in one that is up to 0.1 eV per atom above the lowest.", "r²SCAN can give a metal moments that are too large, or that the real one lacks, and can choose the wrong order.", "The moment on Ce is the spin alone, without the orbital moment, which opposes the spin and is usually larger."], "caution": "Some of these results are doubtful; see the notes after them.", "structure": {"cell": {"a": 4.221, "c": 11.173}, "sites": [["Ce", "4e", 0, 0, 0.347], ["Pb", "2a", 0, 0, 0], ["H", "4d", 0, 0.5, 0.25]], "relaxed_in": "r²SCAN", "starting_structure": "a calculated one from the Open Quantum Materials Database"}, "values": {"magnetic_order": "antiferromagnetic", "kind_of_order_is_decided_in_this_method": true, "net_moment_μB_per_formula_unit": 0.0, "site_moments_μB": {"Ce": [0.94, -0.94]}, "with_spin_orbit": {"sizes_of_spin_moments_μB": {"Ce": 0.93}}, "without_it_on_the_same_k_points": {"sizes_of_spin_moments_μB": {"Ce": 0.94}}, "list_of_orders": [{"order": "the ground state's order (spins opposed in all of the Ce–Ce pairs at 3.42 Å and none at 3.69 Å)", "energy_meV_per_magnetic_atom": -8.8}, {"order": "spins opposed in all of the Ce–Ce pairs at 3.42 Å and half at 3.69 Å", "energy_meV_per_magnetic_atom": -1.3}, {"order": "parallel spins", "energy_meV_per_magnetic_atom": 0}, {"order": "spins opposed in all of the Ce–Ce pairs at 3.42 Å and all at 3.69 Å", "energy_meV_per_magnetic_atom": 2.8}]}, "ground_state": {"method": "r²SCAN", "program": "dft", "energy_above_hull_meV_per_atom": 0}, "notes_on_the_results": {"notes": ["By their coarse meshes of k-points, the list's energies can be several meV off.", "Spins are opposed in all of the Ce–Ce pairs at 3.42 Å and in none at 3.69 Å. The spins form alternating (102) layers, 1.7 Å apart.", "This is the lowest state found from 18 collinear starts. The list's distances and energies, per Ce, are from rougher runs with fewer k-points, on one structure close to the final one. With the two compared states relaxed and with the full k-points, this state lies 8.4 meV per Ce below parallel spins. The list leaves out further states, from +3.0 up."]}}